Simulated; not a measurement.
{"formula": "NaCuZrCl6", "space_group": "P-31c", "property": "relaxed structure and formation energy", "method": {"name": "r²SCAN+rVV10", "program": "dft"}, "notes": ["A learned potential took the relaxation's first steps, and DFT finished it. No distortion of lower symmetry was looked for, except any that an order of spins or orbitals brings, so the crystal may be unstable against one.", "The hull is built from a list of measured and predicted phases of these elements, in the same method. Most of those were relaxed by a learned potential and then loosely by DFT, which in a few left the potential's cell as it was.", "In our tests the cohesive energies of 22 transition metals missed by 0.4 eV per atom on average, and a compound carries its elements' errors in proportion.", "Our list of phases has no other structure of this formula, so none was compared.", "r²SCAN binds monovalent Cu in halides too weakly against divalent Cu and the metal, by 0.3 to 0.5 eV for each Cu atom in our tests against measurement. So it makes the real CuCl, CuBr and CuI unstable, and halides with less Cu too stable.", "r²SCAN+rVV10 puts Cu's and Ag's filled d levels too high, so such a compound's gap is typically 1 to 2 eV too narrow, and can close."], "structure": {"cell": {"a": 6.343, "c": 12.128}, "sites": [["Na", "2b", 0, 0, 0], ["Cu", "2c", "1/3", "2/3", 0.25], ["Zr", "2d", "2/3", "1/3", 0.25], ["Cl", "12i", 0.0044, 0.3564, 0.6326]], "relaxed_in": "r²SCAN+rVV10", "before_relaxation": {"source": "a calculated one from the Alexandria database", "space_group": "P-31c", "cell": {"a": 6.477, "c": 12.596}, "sites": [["Na", "2b", 0, 0, 0], ["Cu", "2c", "1/3", "2/3", 0.25], ["Zr", "2d", "2/3", "1/3", 0.25], ["Cl", "12i", 0.0069, 0.3613, 0.6363]]}}, "values": {"formation_energy_eV_per_atom": -1.805, "energy_above_hull_meV_per_atom": 30, "cohesive_energy_eV_per_atom": 3.93, "band_gap_eV": 1.29, "gap_is_direct": false, "least_direct_gap_eV": 1.31, "density_g_per_cm3": 3.07, "volume_Å3_per_atom": 23.48, "magnetic_order": "none", "dimensions_of_bonding": 3, "is_polar": false, "nearest_neighbours_Å": {"Zr–Cl": 2.48, "Cu–Cl": 2.51, "Na–Cl": 2.76}, "neighbours": {"Na": "6 Cl at 2.76 Å [NaCl₆ octahedron]", "Cu": "6 Cl at 2.51 Å [CuCl₆ octahedron, angles 85 to 93°]", "Zr": "6 Cl at 2.48 Å [ZrCl₆ octahedron, angles 86 to 93°]", "Cl": "1 Zr at 2.48 Å, 1 Cu at 2.51 Å and 1 Na at 2.76 Å"}, "shortest_distances_of_other_pairs_Å": {"Cu–Zr": 3.66}, "lowest_mixture_of_other_formulas": [{"formula": "Cu2ZrCl6", "space_group": "P2_1/c", "share_of_atoms": 0.5, "formation_energy_eV_per_atom": -1.489, "structure_is_from": "our own calculations"}, {"formula": "Na2ZrCl6", "space_group": "Pnnm", "share_of_atoms": 0.5, "formation_energy_eV_per_atom": -2.181, "structure_is_from": "Alexandria"}], "energy_above_that_mixture_meV_per_atom": 30}, "notes_on_the_results": {"notes": ["Through its 6 Cl, Na shares corners with 6 Cu and 6 Zr. Through its 6 Cl, Cu shares edges with 3 Zr, and corners with 6 Na. Through its 6 Cl, Zr shares edges with 3 Cu, and corners with 6 Na.", "The formation energy is relative to bcc Na, fcc Cu, ω-Zr (lower in r²SCAN+rVV10 than its usual form) and Cl₂ molecules.", "No moments survive from a start with parallel spins.", "The band gap is indirect, from a point near k = (0.17, 0.17, 0.33) to M. The least direct gap lies at a point near k = (0.43, 0.14, 0.33). Here k is in the reciprocal axes of the conventional cell."], "on_the_method": {"known_error": "On compounds with a large volume per atom in our tests, it missed measured formation enthalpies by 0.06 eV per atom and volumes by 1.7% on average. Its competing phases and elements may have used any of our builds. Put on one zero, their energies agreed within 0.13 meV per atom in nine of ten, but about one magnetic run in fifty ended in another state."}}, "run_times": {"relaxation_and_ground_state": ["The learned potential PET-MAD, first guess at the structure, which DFT may not use (18 atoms): 14 s on 4 vCPUs (AMD EPYC).", "r²SCAN+rVV10 single point (18 atoms, 32 k-points, spin-polarised): 44 s on 4 vCPUs (Intel Xeon).", "r²SCAN+rVV10 single point (18 atoms, 108 k-points): 10 s on 16 vCPUs (Intel Xeon).", "r²SCAN+rVV10 relaxation (18 atoms, 32 k-points, 6 steps): 14 s on 16 vCPUs (Intel Xeon).", "r²SCAN+rVV10 single point with band energies, 2 runs (18 atoms, 32 k-points): 11 s (bands at 46 k-points) and 12 s (bands at 39 k-points) on 16 vCPUs (Intel Xeon).", "Together these used 16 vCPU-minutes."]}}